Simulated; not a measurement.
{"formula": "Li2CaTa2O7", "space_group": "I4/mmm", "property": "band gap under pressure", "method": {"name": "r²SCAN, from cells of slightly less and more volume with the shape and atoms relaxed, at 0 K", "program": "dft", "known_error": "In our tests of r²SCAN on nine mostly stiff crystals without moments, the gap's dE/d ln V was on average 1.0 eV from the measured one and its dE/dP 7 meV per GPa, though a soft crystal's error per GPa can be many times that."}, "notes": ["The slopes leave out spin–orbit coupling, which can change them.", "The remaining notes are on the crystal's structure and ground state.", "A real form can lie above another if it is made at high pressure or temperature. DFT can also misrank two forms, as r²SCAN puts rutile above anatase, and hcp Co above bcc.", "The gap in r²SCAN is typically 20 to 30% too narrow, by our tests."], "caution": "Some of these results are doubtful; see the notes after them.", "values": {"gap_slope_with_pressure_meV_per_GPa": 5.1, "gap_slope_with_log_volume_eV": -0.51, "least_direct_gap_slope_with_log_volume_eV": 0.45, "hydrostatic_bulk_modulus_GPa": 100}, "structure": {"cell": {"a": 3.922, "c": 18.187}, "sites": [["Li", "4d", 0, 0.5, 0.25], ["Ca", "2a", 0, 0, 0], ["Ta", "4e", 0, 0, 0.387], ["O", "2b", 0, 0, 0.5], ["O", "4e", 0, 0, 0.2835], ["O", "8g", 0, 0.5, 0.1006]], "relaxed_in": "r²SCAN", "starting_structure": "a calculated one from the Materials Project"}, "ground_state": {"method": "r²SCAN", "program": "dft", "energy_above_hull_meV_per_atom": 31, "band_gap_eV": 2.67, "band_gap_with_spin_orbit_eV": 2.66, "magnetic_order": "none"}, "notes_on_the_results": {"notes": ["With 2% less and more volume (steps of 0.02 in ln V), and the shape and atoms relaxed, the pressure changes by +2.03 and −1.98 GPa, which is a bulk modulus of 100 GPa. Each 1% of volume changes a by 0.11% and c by 0.79%.", "The r²SCAN gap changes by +10 meV when squeezed and by −11 meV when stretched, so dE/d ln V is −0.51 eV and dE/dP is 5.1 meV per GPa.", "The least direct gap changes by −9 meV when squeezed and by +9 meV when stretched, so its dE/d ln V is 0.45 eV and its dE/dP is −4.5 meV per GPa.", "A slope of under 1 eV in the volume is within the method's error, so even its sign is unsure.", "The remaining notes are on the crystal's structure and ground state.", "The crystal lies 31 meV per atom above another structure of this formula, one from the Materials Project in space group Pnma."]}, "run_times": {"this_property": ["r²SCAN relaxation in a fixed cell, 5 runs (12 atoms, 256 k-points): from 6 s (3 steps) to 9 s (5 steps) on 16 vCPUs (Intel Xeon), summing to 38 s.", "r²SCAN single point with band energies, 3 runs (12 atoms, 64 k-points, bands at 29 k-points): 12 s each on 4 vCPUs (Intel Xeon), summing to 36 s.", "Together these used 13 vCPU-minutes."]}}